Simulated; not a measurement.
{"formula": "V13Al3", "space_group": "Amm2", "property": "electric field gradients and quadrupole couplings", "method": {"name": "r²SCAN", "program": "dft", "known_error": "In our tests on 74 crystals, none a known magnet or with a U, 83 quadrupole couplings lay typically 10% from the measured ones, but small ones can be far off, and in four salts with nearly degenerate d orbitals Fe's Mössbauer splittings were mostly 1.6 to 3 times too large."}, "notes": ["The gradients are for atoms at rest. Vzz is the tensor's principal value of largest size. A coupling is the size of eQVzz/h, for the isotope's tabulated quadrupole moment Q (Stone, IAEA, INDC(NDS)-0833, 2021). A site's number counts its element's sites in the structure's order.", "The gradients are those of the magnetic state, whose order, uneven filling of the orbitals or slight distortion can give a site a gradient or an asymmetry that the structure's symmetry forbids. Where it makes a site's atoms differ, the largest is given. An NQR line leaves out the hyperfine field of that order, which would split it.", "The remaining notes are on the crystal's structure and ground state.", "r²SCAN can give a metal moments that are too large, or that the real one lacks, and can choose the wrong order."], "caution": "Some of these results are doubtful; see the notes after them.", "values": {"sites": {"V1": {"Vzz_1e21_V_per_m2": -1.87, "asymmetry": 0.65, "isotope": "51V", "quadrupole_coupling_size_MHz": 2.35, "highest_NQR_line_MHz": 0.481}, "V2": {"Vzz_1e21_V_per_m2": 2.93, "asymmetry": 0.6, "isotope": "51V", "quadrupole_coupling_size_MHz": 3.68, "highest_NQR_line_MHz": 0.759}, "V3": {"Vzz_1e21_V_per_m2": 1.49, "asymmetry": 0.93, "isotope": "51V", "quadrupole_coupling_size_MHz": 1.88, "highest_NQR_line_MHz": 0.365}, "V4": {"Vzz_1e21_V_per_m2": 0.96, "asymmetry": 0.64, "isotope": "51V", "quadrupole_coupling_size_MHz": 1.21, "highest_NQR_line_MHz": 0.247}, "V5": {"Vzz_1e21_V_per_m2": -1.67, "asymmetry": 0.96, "isotope": "51V", "quadrupole_coupling_size_MHz": 2.1, "highest_NQR_line_MHz": 0.406}, "V6": {"Vzz_1e21_V_per_m2": 3.48, "asymmetry": 0.17, "isotope": "51V", "quadrupole_coupling_size_MHz": 4.38, "highest_NQR_line_MHz": 0.936}, "V7": {"Vzz_1e21_V_per_m2": 3.93, "asymmetry": 0.16, "isotope": "51V", "quadrupole_coupling_size_MHz": 4.94, "highest_NQR_line_MHz": 1.06}, "Al1": {"Vzz_1e21_V_per_m2": -1.09, "asymmetry": 0.81, "Vzz_axis": "along b", "isotope": "27Al", "quadrupole_coupling_size_MHz": 3.86, "highest_NQR_line_MHz": 1.05}, "Al2": {"Vzz_1e21_V_per_m2": 1.36, "asymmetry": 0.28, "Vzz_axis": "at 32° to its shortest bond (to V)", "isotope": "27Al", "quadrupole_coupling_size_MHz": 4.81, "highest_NQR_line_MHz": 1.42}}}, "structure": {"cell": {"a": 6.088, "b": 8.543, "c": 8.501}, "sites": [["V", "2a", 0, 0, -0.0014], ["V", "2a", 0, 0, 0.4826], ["V", "2b", 0.5, 0, 0], ["V", "4c", 0.2471, 0, 0.2376], ["V", "4d", 0, 0.2417, 0.2363], ["V", "4e", 0.5, 0.2398, 0.2393], ["V", "8f", 0.2471, 0.248, 0.9917], ["Al", "2b", 0.5, 0, 0.4853], ["Al", "4c", 0.249, 0, 0.7441]], "relaxed_in": "r²SCAN", "starting_structure": "a calculated one from the Alexandria database"}, "ground_state": {"method": "r²SCAN", "program": "dft", "energy_above_hull_meV_per_atom": 87, "magnetic_order": "ferrimagnetic"}, "notes_on_the_results": {"notes": ["By Löwdin's projections, Al1's p orbital along the axis of Vzz holds 0.98 electrons, and the two across it 0.87 each on average; Al2's p orbital along the axis of Vzz holds 0.80 electrons, and the two across it 0.96 each on average. These counts move charge from anions to cations, so they compare only between sites with like neighbours, and to about 0.03 electron. In our tests an imbalance of under 0.2 electron followed the gradient poorly.", "At V1, V2, V3, V4, V5, V6 and V7, a coarser mesh of k-points may change the gradient by up to a quarter, or by 0.04 × 10²¹ V/m² where it is small.", "Where the asymmetry is near 1, Vzz's sign and axis say little.", "The remaining notes are on the crystal's structure and ground state.", "Another structure of this formula, one built by analogy with a form of V₁₃Ga₃, in space group Amm2 too but with its atoms arranged differently, lies 60 meV per atom below the crystal."]}, "run_times": {"this_property": ["r²SCAN single point with electric field gradients, 2 runs (16 atoms, spin-polarised): 2.2 min (384 k-points) and 4.1 min (864 k-points) on 16 vCPUs (AMD EPYC).", "r²SCAN single point (16 atoms, 384 k-points, spin-polarised): 2.8 min on 16 vCPUs (AMD EPYC).", "Together these used 2.4 vCPU-hours."]}}